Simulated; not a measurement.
{"formula": "Ce5YN6", "space_group": "C2/m", "property": "magnetic ground state among collinear orders", "method": {"name": "r²SCAN", "program": "dft", "known_error": "On compounds of Ce, Yb and the actinides in our tests, it told rightly whether a magnet has a net moment or is an antiferromagnet in 29 of 41, and gave moments to 30 of 43 that have no magnetic order. Its competing phases and elements may have used any of our builds. Put on one zero, their energies agreed within 0.13 meV per atom in nine of ten, but about one magnetic run in fifty ended in another state."}, "notes": ["The moments are spins alone, and a site's is that within a sphere whose radius is about 0.4 of its atom's shortest bond.", "A label such as Ce1 counts that element's sites, in the structure's order.", "The polarisation is averaged over about 0.1 eV.", "r²SCAN leaves the 4f electron of trivalent Ce at the Fermi level, which can make an insulator a metal. A partly filled 4f shell has several states in r²SCAN, and a calculation can end in one that is up to 0.1 eV per atom above the lowest.", "r²SCAN can give a metal moments that are too large, or that the real one lacks, and can choose the wrong order.", "The moment on Ce is the spin alone, without the orbital moment, which opposes the spin and is usually larger."], "caution": "Some of these results are doubtful; see the notes after them.", "structure": {"cell": {"a": 6.184, "b": 10.709, "c": 6.18, "beta": 109.48}, "sites": [["Ce", "2a", 0, 0, 0], ["Ce", "4g", 0, 0.3339, 0], ["Ce", "4h", 0, 0.1667, 0.5], ["Y", "2d", 0, 0.5, 0.5], ["N", "4i", 0.2542, 0, 0.749], ["N", "8j", 0.2469, 0.3353, 0.7469]], "relaxed_in": "r²SCAN", "starting_structure": "a calculated one from the Alexandria database"}, "values": {"magnetic_order": "ferromagnetic", "kind_of_order_is_decided_in_this_method": false, "net_moment_μB_per_formula_unit": 3.34, "magnetisation_T": 0.2, "site_moments_μB": {"Ce1": 0.58, "Ce2": 0.57, "Ce3": 0.57, "N1": -0.04, "N2": -0.04}, "spin_polarisation_at_fermi_level_percent": 70, "list_of_orders": [{"order": "parallel spins", "energy_meV_per_magnetic_atom": 0}, {"order": "spins opposed in none of the Ce2–Ce2 pairs at 3.56 Å, half of the Ce1–Ce3 pairs at 3.57 Å, none of the Ce1–Ce2 pairs at 3.57 Å, none of the Ce3–Ce3 pairs at 3.57 Å, half of the Ce2–Ce3 pairs at 5.05 Å and half of the Ce1–Ce3 pairs at 5.05 Å", "energy_meV_per_magnetic_atom": 2.8}, {"order": "spins opposed in all of the Ce2–Ce2 pairs at 3.56 Å, none of the Ce1–Ce3 pairs at 3.57 Å, 1/3 of the Ce1–Ce2 pairs at 3.57 Å, 1/3 of the Ce3–Ce3 pairs at 3.57 Å, half of the Ce2–Ce3 pairs at 5.05 Å and half of the Ce1–Ce3 pairs at 5.05 Å", "energy_meV_per_magnetic_atom": 3.7}, {"order": "spins opposed in none of the Ce2–Ce2 pairs at 3.56 Å, none of the Ce1–Ce3 pairs at 3.57 Å, 2/3 of the Ce1–Ce2 pairs at 3.57 Å, 2/3 of the Ce3–Ce3 pairs at 3.57 Å, all of the Ce2–Ce3 pairs at 5.05 Å and all of the Ce1–Ce3 pairs at 5.05 Å", "energy_meV_per_magnetic_atom": 7.4}]}, "ground_state": {"method": "r²SCAN", "program": "dft", "energy_above_hull_meV_per_atom": 12}, "notes_on_the_results": {"notes": ["By their coarse meshes of k-points, the list's energies can be several meV off.", "The magnetic order is undecided, since the lowest states are too close to rank with confidence. One of them has opposed spins and no net moment, and the values are for another. The pairs that N bridges at over 140° are Ce–N–Ce at 5.05 Å (179°).", "This is the lowest state found from 28 collinear starts. The list's distances and energies, per Ce, are from rougher runs with fewer k-points, on the structure relaxed from parallel spins. With the two compared states relaxed and with the full k-points, the best other state lies 1.2 meV per Ce higher. The list leaves out further states, from +6.2 up."]}}